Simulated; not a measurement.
{"formula": "Rb3TlCd2F9", "space_group": "P-3m1", "property": "magnetic ground state among collinear orders", "method": {"name": "r²SCAN", "program": "dft", "known_error": "On oxides and halides that come out as metals without a U in our tests, it told rightly whether a magnet has a net moment or is an antiferromagnet in 25 of 44, and gave moments to 32 of 38 that have no magnetic order. Its competing phases and elements may have used any of our builds. Put on one zero, their energies agreed within 0.13 meV per atom in nine of ten, but about one magnetic run in fifty ended in another state."}, "notes": ["The values leave out spin–orbit coupling."], "caution": "Some of these results are doubtful; see the notes after them.", "structure": {"cell": {"a": 6.353, "c": 7.813}, "sites": [["Rb", "1a", 0, 0, 0], ["Rb", "2d", "1/3", "2/3", 0.3316], ["Tl", "1b", 0, 0, 0.5], ["Cd", "2d", "1/3", "2/3", 0.8419], ["F", "3e", 0.5, 0, 0], ["F", "6i", 0.1721, 0.8279, 0.6748]], "relaxed_in": "r²SCAN", "starting_structure": "a calculated one from the Alexandria database"}, "values": {"magnetic_order": "none", "kind_of_order_is_decided_in_this_method": true, "net_moment_μB_per_formula_unit": 0.0}, "ground_state": {"method": "r²SCAN", "program": "dft", "energy_above_hull_meV_per_atom": 61}, "notes_on_the_results": {"notes": ["No lower state came from starting with parallel spins.", "The ground state's Fermi level lies about 1.0 eV above a gap of about 1.8 eV, with 1 electron between them for every 15 atoms, and about 0.3 eV below a gap of about 2.2 eV, with 1 hole between them for every 15 atoms.", "In our runs, under 1% of the halogen-rich crystals that began from a measured structure were metals without moments. So the real crystal may distort, split its valences or take moments, and have a gap, though HSE06 seldom opened one in such a metal's own structure."]}}